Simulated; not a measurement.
{"formula": "MgCd3O4", "space_group": "Pmmm", "property": "refractive index and optical absorption", "method": {"name": "r²SCAN by independent particles, moved to HSE06's gap, without excitons, local fields, phonons or spin–orbit coupling", "program": "dft", "known_error": "In our tests on 54 crystals with direct gaps over 1.2 eV, it missed the refractive index measured below the gap by 3% on average, while Abbe numbers were about a quarter too high, and absorption near the edge was often only half the measured."}, "notes": ["The onsets share the error of HSE06's gap. In our tests on 31 oxides and halides of Zn, Cd, Ga, In, Ge, Sn or Sb, HSE06's gap was nearly always narrower than the measured one, by 0.55 eV on average.", "The remaining notes are on the crystal's structure and ground state.", "The gap of an oxide of Zn, Cd, In or tetravalent Sn in r²SCAN is often half the real one."], "caution": "Some of these results are doubtful; see the notes after them.", "values": {"refractive_index_at_long_wavelengths": 2.13, "electronic_permittivity": 4.55, "refractive_index_at_589_nm": 2.24, "refractive_index_at_589_nm_by_polarisation": {"along a": 2.2, "along b": 2.26, "along c": 2.26}, "birefringence_at_long_wavelengths": 0.036, "birefringence_at_589_nm": 0.056, "abbe_number": null, "onset_of_direct_absorption_at_1_per_μm_eV": 2.77, "onset_above_band_gap_eV": 1.48, "onset_of_direct_absorption_at_10_per_μm_eV": 3.35, "direct_absorption_at_589_nm_per_μm": 0.074, "efficiency_of_an_ideal_solar_cell_0.5_μm_thick_by_direct_absorption_percent": 4.7}, "structure": {"cell": {"a": 3.233, "b": 4.614, "c": 6.56}, "sites": [["Mg", "1a", 0, 0, 0], ["Cd", "1c", 0, 0, 0.5], ["Cd", "2t", 0.5, 0.5, 0.2448], ["O", "1e", 0, 0.5, 0], ["O", "1g", 0, 0.5, 0.5], ["O", "2s", 0.5, 0, 0.2247]], "relaxed_in": "r²SCAN", "starting_structure": "a calculated one from the Open Quantum Materials Database"}, "ground_state": {"method": "r²SCAN", "program": "dft", "energy_above_hull_meV_per_atom": 66, "magnetic_order": "none"}, "notes_on_the_results": {"notes": ["Every transition is moved up by 0.82 eV, which makes the least direct gap 1.42 eV, as in HSE06. The band gap in HSE06 is 1.28 eV, and without phonons nothing is absorbed between the two.", "The transition across r²SCAN's least direct gap, at Γ, is weak: its Kane energy 2|p|²/m is 0.04 eV, as a mean over polarisations (0.12 along a, 0.00 along b and 0.00 along c). The first transition at that point whose mean Kane energy is 1 eV or more lies 1.30 eV higher.", "Direct absorption that is under 1 per μm, but can still matter in a thick piece, begins at the least direct gap of 1.42 eV.", "Some polarisation reaches 1 per μm at 2.73 eV, and at 2.84 eV all of them do, a spread of 0.11 eV. By axis, it is first reached at 2.84 eV along a, 2.73 eV along b and 2.83 eV along c.", "Light of 589 nm lies above the direct gap, so the index there is the real part of a complex one, which we haven't tested and which can change fast with the wavelength. The mean index rises by 0.1174 from 656 to 486 nm, for an Abbe number of 10.6, which doesn't count, since the crystal absorbs at or near those wavelengths.", "Sunlight (AM1.5G) offers 36.2 mA/cm² above the band gap of 1.28 eV, of which a film 500 nm thick on a mirror, with no reflection at its front, absorbs 5.5 by direct transitions. With only the radiative loss of a perfect absorber with that gap, a film's efficiency would be 4.7%. That is as uncertain as the absorption near the edge.", "The shift exceeds the gap that it corrects, so the strength of the absorption near the edge is uncertain."]}, "run_times": {"this_property": ["HSE06 single point with band energies (8 atoms, 144 k-points, bands at 4 k-points): 14 s on 16 vCPUs (AMD EPYC).", "r²SCAN single point with independent-particle optics (8 atoms, 320 k-points, 160-point k-mesh for the optics, 70 bands, k·p interpolation between the k-points): 45 s on 4 vCPUs (AMD EPYC).", "r²SCAN single point with independent-particle optics (8 atoms, 320 k-points, 1 k-point for the optics, 11 empty bands): 15 s on 4 vCPUs (AMD EPYC).", "Together these used 7.7 vCPU-minutes."]}}